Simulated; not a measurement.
{"formula": "Ti10NiSnSb4", "space_group": "I422", "property": "relaxed structure and formation energy", "method": {"name": "r²SCAN", "program": "dft", "known_error": "On compounds other than oxides and halides in our tests, it missed measured formation enthalpies by 0.06 eV per atom and volumes by 1.6% on average. Its competing phases and elements may have used any of our builds. Put on one zero, their energies agreed within 0.13 meV per atom in nine of ten, but about one magnetic run in fifty ended in another state."}, "notes": ["A learned potential took the relaxation's first steps, and DFT finished it. No distortion of lower symmetry was looked for, except any that an order of spins or orbitals brings, so the crystal may be unstable against one.", "The values with spin–orbit coupling rest on a further run, with no atom moved. All the others leave it out.", "The hull is built from a list of measured and predicted phases of these elements, in the same method. Most of those were relaxed by a learned potential and then loosely by DFT, which in a few left the potential's cell as it was.", "In our tests the cohesive energies of 22 transition metals missed by 0.4 eV per atom on average, and a compound carries its elements' errors in proportion.", "The states at the Fermi level are averaged over about 0.1 eV.", "A label such as Ti1 counts that element's sites, in the structure's order.", "Our list of phases has no other structure of this formula, so none was compared.", "r²SCAN puts grey tin, the reference for Sn, about 0.1 eV per atom too far below white tin, the metal (against the real difference in Mehl et al., arXiv:2010.07168). So a metal's formation energy can be about 0.1 eV too high for each Sn atom, as our fit to measured intermetallics also finds, with a wide scatter. That changes its energy above the hull only where elemental Sn is a competing phase."], "values": {"formation_energy_eV_per_atom": -0.53, "energy_above_hull_meV_per_atom": 7, "cohesive_energy_eV_per_atom": 4.59, "band_gap_eV": 0.0, "states_at_fermi_level_per_eV_per_atom": 0.72, "unenhanced_sommerfeld_coefficient_mJ_per_K2_per_mol_of_atoms": 1.7, "density_g_per_cm3": 6.66, "volume_Å3_per_atom": 17.82, "magnetic_order": "none", "formation_energy_with_spin_orbit_eV_per_atom": -0.529, "band_gap_with_spin_orbit_eV": 0.0, "states_at_fermi_level_with_spin_orbit_per_eV_per_atom": 0.72, "dimensions_of_bonding": 3, "is_polar": false, "nearest_neighbours_Å": {"Ni–Sn": 2.61, "Ti–Ti": 2.61, "Ti–Ni": 2.74, "Ti–Sb": 2.75}, "neighbours": {"Ti1": "10 Ti (2 at 2.61, 4 at 3.28 and 4 at 3.32 Å) and 4 Sb at 2.75 Å", "Ti2": "1 Ni at 2.74 Å, 1 Sn at 2.79 Å, 4 Sb (2 at 2.79, 1 at 2.97 and 1 at 3.07 Å) and 9 Ti at 2.96 to 3.45 Å", "Ni": "2 Sn at 2.61 Å and 8 Ti at 2.74 Å", "Sn": "2 Ni at 2.61 Å and 8 Ti at 2.79 Å", "Sb": "10 Ti at 2.75 to 3.07 Å"}, "shortest_distances_of_other_pairs_Å": {"Sb–Sb": 3.65}, "lowest_mixture_of_other_formulas": [{"formula": "Ti10NiSb5", "space_group": "I422", "share_of_atoms": 0.8, "formation_energy_eV_per_atom": -0.568, "structure_is_by_analogy": true}, {"formula": "Ti2Sn", "space_group": "P6_3/mmc", "share_of_atoms": 0.113, "formation_energy_eV_per_atom": -0.382, "structure_is_from": "the Materials Project"}, {"formula": "Ti3Sn", "space_group": "Pm-3n", "share_of_atoms": 0.05, "formation_energy_eV_per_atom": -0.344, "structure_is_by_analogy": true}, {"formula": "TiNiSn", "space_group": "F-43m", "share_of_atoms": 0.037, "formation_energy_eV_per_atom": -0.581, "structure_is_from": "the Materials Project"}], "energy_above_that_mixture_meV_per_atom": 7}, "structure": {"cell": {"a": 10.458, "c": 5.212}, "sites": [["Ti", "4c", 0, 0.5, 0], ["Ti", "16k", 0.0759, 0.2199, 0.2399], ["Ni", "2a", 0, 0, 0], ["Sn", "2b", 0, 0, 0.5], ["Sb", "8j", 0.1635, 0.6635, 0.25]], "relaxed_in": "r²SCAN", "before_relaxation": {"source": "a calculated one, made by putting other elements into a structure from the Materials Project or the Crystallography Open Database and relaxing it with the learned potential PET-OMat", "space_group": "I422", "cell": {"a": 10.498, "c": 5.221}, "sites": [["Ti", "4c", 0, 0.5, 0], ["Ti", "16k", 0.0749, 0.2203, 0.2383], ["Ni", "2a", 0, 0, 0], ["Sn", "2b", 0, 0, 0.5], ["Sb", "8j", 0.1641, 0.6641, 0.25]]}}, "notes_on_the_results": {"notes": ["The formation energy is relative to ω-Ti (lower in r²SCAN than its usual form), ferromagnetic fcc Ni, grey Sn and rhombohedral Sb.", "No lower state came from starting with parallel spins."]}, "run_times": {"relaxation_and_ground_state": ["The learned potential PET-OMat, first guess at the structure, which DFT may not use (16 atoms): 9 s on 4 vCPUs (AMD EPYC).", "r²SCAN single point, 5 runs (16 atoms): from 18 s (160 k-points, light settings) to 54 s (45 k-points, spin-polarised) on 4 vCPUs (AMD EPYC), summing to 3.2 min.", "r²SCAN relaxation (16 atoms, 160 k-points, 5 steps): 18 s on 16 vCPUs (AMD EPYC).", "r²SCAN single point with band energies (16 atoms, 160 k-points, bands at 129 k-points): 23 s on 16 vCPUs (AMD EPYC).", "r²SCAN single point with density of states (16 atoms, 81 k-points, 648-point k-mesh for the density of states): 14 s on 16 vCPUs (AMD EPYC).", "r²SCAN+SOC single point with density of states (16 atoms, 81 k-points, 648-point k-mesh for the density of states): 56 s on 16 vCPUs (AMD EPYC).", "Together these used 43 vCPU-minutes."]}}